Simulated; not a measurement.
{"formula": "K2PdCl4", "space_group": "P4/mmm", "property": "relaxed structure and formation energy", "method": {"name": "r²SCAN+rVV10", "program": "dft", "known_error": "On compounds with a large volume per atom in our tests, it missed measured formation enthalpies by 0.06 eV per atom and volumes by 1.7% on average. Its competing phases and elements may have used one too. Put on one zero, their energies agreed within 0.13 meV per atom in nine of ten, but about one magnetic run in fifty ended in another state."}, "notes": ["A learned potential took the relaxation's first steps, and DFT finished it. No distortion of lower symmetry was looked for, except any that an order of spins or orbitals brings, so the crystal may be unstable against one.", "The hull is built from a list of measured and predicted phases of these elements, in the same method. Most of those were relaxed by a learned potential and then loosely by DFT, which in a few left the potential's cell as it was.", "In our tests the cohesive energies of 22 transition metals missed by 0.4 eV per atom on average, and a compound carries its elements' errors in proportion.", "Our list of phases has no other structure of this formula, so none was compared.", "In our tests on compounds of Rh, Ir, Pd, Pt or Au with oxygen or a halogen, the gap in r²SCAN+rVV10 was typically 30 to 50% narrower than HSE06's, which may itself be too wide."], "structure": {"cell": {"a": 7.002, "c": 4.008}, "sites": [["K", "2e", 0, 0.5, 0.5], ["Pd", "1a", 0, 0, 0], ["Cl", "4j", 0.2339, 0.2339, 0]], "relaxed_in": "r²SCAN+rVV10", "before_relaxation": {"source": "a measured one from the Crystallography Open Database", "space_group": "P4/mmm", "cell": {"a": 7.026, "c": 4.08}, "sites": [["K", "2e", 0, 0.5, 0.5], ["Pd", "1a", 0, 0, 0], ["Cl", "4j", 0.2321, 0.2321, 0]]}}, "values": {"formation_energy_eV_per_atom": -1.659, "energy_above_hull_meV_per_atom": 0, "cohesive_energy_eV_per_atom": 3.31, "band_gap_eV": 1.64, "gap_is_direct": false, "least_direct_gap_eV": 1.74, "density_g_per_cm3": 2.76, "volume_Å3_per_atom": 28.07, "magnetic_order": "none", "dimensions_of_bonding": 3, "is_polar": false, "nearest_neighbours_Å": {"Pd–Cl": 2.32, "K–Cl": 3.19}, "neighbours": {"K": "8 Cl at 3.19 Å [KCl₈ cube]", "Pd": "4 Cl at 2.32 Å [PdCl₄ square]", "Cl": "1 Pd at 2.32 Å and 4 K at 3.19 Å"}, "lowest_mixture_of_other_formulas": [{"formula": "KCl", "space_group": "Fm-3m", "share_of_atoms": 0.571, "formation_energy_eV_per_atom": -2.288, "structure_is_from": "the Materials Project"}, {"formula": "PdCl2", "space_group": "P2_1/c", "share_of_atoms": 0.429, "formation_energy_eV_per_atom": -0.712, "structure_is_from": "the Materials Project"}], "energy_above_that_mixture_meV_per_atom": -47}, "measured": ["Measured at 120 K: a = 7.026 Å and c = 4.080 Å (Acta Crystallographica B 44, 580, 1988; COD 2107184). The relaxed volume is 2.4% smaller. In the measured cell, the relaxed fractional coordinates put every atom within 0.02 Å of its measured place.", "The measured highest infrared-active phonon that isn't an LO mode is 332 cm⁻¹, by far-infrared spectroscopy (Adams and Morris, Nature, 1965).", "Measured: density 2.67 g/cm³ (flotation).", "Measured: density 2.67 g/cm³ (298 K).", "Measured: formation enthalpy -1095 kJ/mol (298 K).", "Measured: formation enthalpy -1110 kJ/mol (298.15 K, National Bureau of Standards selected thermochemical value).", "Measured: formation enthalpy -1082 kJ/mol (298 K).", "Measured: optical gap 1.83 eV (single crystal, 8 K, optical absorption).", "Measured: volume 28.77 Å³/atom (diffraction)."], "notes_on_the_results": {"notes": ["The formation energy is relative to bcc K, fcc Pd (ferromagnetic in r²SCAN+rVV10, unlike the real metal; the moments lower it by about 10 meV per atom) and Cl₂ molecules.", "The relaxed crystal is itself among the listed phases, one from the Materials Project, and the Materials Project or the COD lists a sample in its space group.", "No moments survive from a start with parallel spins.", "The band gap is indirect, from A to M. The least direct gap lies at M."]}, "run_times": {"relaxation_and_ground_state": ["r²SCAN+rVV10 single point, 2 runs (7 atoms): 8 s (48 k-points, spin-polarised) and 10 s (192 k-points) on 4 vCPUs (AMD EPYC).", "r²SCAN+rVV10 relaxation (7 atoms, 48 k-points, 5 steps): 10 s on 4 vCPUs (AMD EPYC).", "r²SCAN+rVV10 single point with band energies, 3 runs (7 atoms, 48 k-points): from 6 s (bands at 5 k-points) to 7 s (bands at 17 k-points) on 4 vCPUs (AMD EPYC), summing to 20 s.", "Together these used 3.2 vCPU-minutes."]}}